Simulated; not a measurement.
{"material": "amorphous La₀.₅Si₀.₅O₁.₀₇N₀.₄₆ on GaN", "family": "amorphous insulators on GaN and silicon carbide", "design": {"channel": "GaN", "host": "La", "guest": "Si", "share": 0.5, "nitrogen": 0.3}, "what": "one cell of amorphous La₀.₅Si₀.₅O₁.₀₇N₀.₄₆", "formula": "La21N19O45Si21", "method": "Quenched from the melt with the learned potential PET-MAD, which also gave the vibrations, and relaxed with its cell in r²SCAN (our DFT code). The gap with vibrations is from one snapshot, so its difference from the gap at rest is noisy. A gap is at Γ. It passes over one filled level for every 20 anions, and up to as many empty ones that are spread over fewer than ten atoms. The optical permittivity is from r²SCAN in VASP.", "check_against_measurements": {"summary": "Barriers for holes were compared with 18 photoemission values from three groups, mostly of simple oxides on GaN. A change of insulator within one group's values was 0.63 eV off, against 1.03 eV for predicting no change, but among the metal oxides alone it was hardly better than predicting no change. Barriers for electrons failed the same check (1.6 eV off, no better than no change), and oxynitrides, the interface's own dipole and the other properties are unchecked.", "properties": {"barrier for holes": {"bar": "missed, with an error in a change of 0.63 eV, where 0.5 was allowed and predicting no change gives 1.03", "least_change_taken_as_resolved": "0.65 eV"}}, "failed": {"barrier for electrons": "an error in a change of 1.63 eV, against a bar of 0.50 and 1.60 for predicting no change"}}, "known_limit": "Against 12 measured cases on GaN and SiC, ten of this method's conduction edges were within about 0.8 eV, as often high as low. MgO's was about 3 eV too low, and that of an oxide of Al and Ti 1.5 eV too high. So a change in the barrier for electrons between insulators was no better than predicting none.", "caveats": ["By our own rule, a cell is partly crystallised if its cations' strongest Bragg peak is over half a perfect crystal's. Glassy ones have 0.15 to 0.4 of it, and some lie between.", "The hybrid's gaps of these glasses can miss those of real films by about 2 eV either way. Silica's is 9.9 eV against a measured 8.9 (Afanas'ev and Stesmans, 2000), and MgO's barriers on GaN are 2.3 eV for holes and 0.1 for electrons, against a measured 1.2 and 2.8 (Supardan and colleagues, 2019)."], "quench_ps": 14.1, "partly_crystallised": false, "density_g_cm3": 4.636, "optical_permittivity_zz": 3.793, "gap_ev": {"r2scan": 3.267, "hse06": 4.129, "dielectric_dependent_pbe0": 4.975, "dielectric_dependent_pbe0_with_vibrations": 4.67}, "cations": {"La": {"anions_around": 6.476, "median_bond_angstrom": 2.517}, "Si": {"anions_around": 4.0, "median_bond_angstrom": 1.673}}, "largest_force_left_ev_angstrom": 0.024, "structure_from_learned_potential": {"lattice_angstrom": [[11.717, 0.0, 0.0], [0.0, 11.717, 0.0], [0.0, 0.0, 11.717]], "sites_fractional": [["O", 0.8962, 0.9521, 0.0682], ["Si", 0.3112, 0.3965, 0.4444], ["O", 0.4249, 0.3118, 0.4397], ["O", 0.2739, 0.837, 0.541], ["La", 0.315, 0.9401, 0.1904], ["La", 0.9887, 0.256, 0.8209], ["La", 0.6162, 0.3629, 0.3705], ["La", 0.0493, 0.8159, 0.9977], ["La", 0.3471, 0.6371, 0.5751], ["La", 0.8162, 0.0096, 0.8736], ["O", 0.871, 0.1669, 0.9598], ["O", 0.4892, 0.6989, 0.4094], ["O", 0.1514, 0.0902, 0.7395], ["O", 0.8347, 0.7015, 0.7081], ["O", 0.9861, 0.7935, 0.3454], ["O", 0.9237, 0.4053, 0.9693], ["O", 0.3741, 0.5221, 0.4061], ["La", 0.6785, 0.2058, 0.0787], ["O", 0.0129, 0.1338, 0.5718], ["O", 0.7596, 0.7885, 0.1505], ["O", 0.0216, 0.9642, 0.8596], ["N", 0.8487, 0.2012, 0.4199], ["O", 0.1455, 0.3407, 0.1273], ["La", 0.4539, 0.0819, 0.8414], ["O", 0.0052, 0.6372, 0.8568], ["N", 0.8405, 0.2477, 0.1906], ["O", 0.7987, 0.5316, 0.8419], ["O", 0.1061, 0.1818, 0.9624], ["N", 0.7876, 0.1467, 0.6555], ["N", 0.2379, 0.3513, 0.3303], ["N", 0.5066, 0.6707, 0.6881], ["O", 0.539, 0.3338, 0.1702], ["Si", 0.4441, 0.5974, 0.3097], ["Si", 0.889, 0.2045, 0.565], ["Si", 0.8177, 0.6905, 0.067], ["Si", 0.0999, 0.8432, 0.2914], ["O", 0.3284, 0.2251, 0.9522], ["N", 0.2499, 0.0677, 0.5371], ["O", 0.8047, 0.4232, 0.346], ["Si", 0.8754, 0.3072, 0.3144], ["O", 0.9465, 0.6057, 0.4907], ["La", 0.9256, 0.5856, 0.3036], ["Si", 0.1587, 0.9773, 0.8279], ["O", 0.6859, 0.9649, 0.0436], ["N", 0.2026, 0.6851, 0.0436], ["O", 0.6373, 0.1448, 0.8803], ["O", 0.5097, 0.8631, 0.1571], ["Si", 0.5466, 0.9428, 0.0511], ["La", 0.3428, 0.7527, 0.9146], ["O", 0.2396, 0.1188, 0.135], ["Si", 0.1304, 0.4023, 0.2525], ["Si", 0.2269, 0.6409, 0.1815], ["La", 0.6325, 0.7737, 0.7829], ["N", 0.2483, 0.9991, 0.9407], ["O", 0.4851, 0.0653, 0.0704], ["Si", 0.2777, 0.9525, 0.4551], ["Si", 0.1239, 0.0594, 0.6029], ["O", 0.2079, 0.7521, 0.2721], ["La", 0.0973, 0.5027, 0.9889], ["N", 0.4637, 0.2247, 0.7075], ["N", 0.3692, 0.606, 0.1903], ["Si", 0.6205, 0.6191, 0.4188], ["Si", 0.4748, 0.5783, 0.7978], ["O", 0.9499, 0.6821, 0.1058], ["N", 0.7564, 0.0089, 0.2557], ["N", 0.2124, 0.8542, 0.7718], ["Si", 0.2315, 0.1333, 0.9937], ["La", 0.3489, 0.2798, 0.179], ["O", 0.0974, 0.9108, 0.1704], ["O", 0.9261, 0.328, 0.6207], ["La", 0.5907, 0.8857, 0.3551], ["O", 0.7142, 0.7206, 0.4228], ["O", 0.6225, 0.1469, 0.384], ["La", 0.5592, 0.5259, 0.0799], ["La", 0.4529, 0.1327, 0.5262], ["Si", 0.7521, 0.0877, 0.3805], ["La", 0.8821, 0.796, 0.5325], ["La", 0.0526, 0.501, 0.6168], ["La", 0.6428, 0.3006, 0.7555], ["N", 0.2509, 0.4344, 0.5707], ["N", 0.5193, 0.6437, 0.9186], ["N", 0.7631, 0.5602, 0.0712], ["Si", 0.7186, 0.0199, 0.6172], ["La", 0.3184, 0.3595, 0.7561], ["O", 0.0742, 0.9213, 0.5995], ["N", 0.75, 0.98, 0.4805], ["Si", 0.8728, 0.6495, 0.827], ["N", 0.5835, 0.5587, 0.2871], ["N", 0.1233, 0.5439, 0.2221], ["O", 0.0072, 0.3657, 0.3145], ["O", 0.7732, 0.9159, 0.6968], ["La", 0.9902, 0.1402, 0.1232], ["O", 0.5048, 0.4435, 0.7877], ["O", 0.5156, 0.8932, 0.924], ["O", 0.8196, 0.7415, 0.9299], ["O", 0.5808, 0.012, 0.6459], ["Si", 0.1691, 0.8221, 0.6394], ["O", 0.115, 0.4013, 0.8052], ["O", 0.1361, 0.6907, 0.6204], ["Si", 0.7835, 0.929, 0.1441], ["Si", 0.7983, 0.4633, 0.9681], ["O", 0.1672, 0.9397, 0.3675], ["O", 0.691, 0.3755, 0.9603], ["O", 0.623, 0.5163, 0.5071], ["O", 0.3299, 0.5759, 0.7947], ["N", 0.398, 0.9637, 0.3771]]}, "structure_after_r2scan": {"lattice_angstrom": [[11.612, 0.038, 0.141], [0.038, 11.82, -0.015], [0.141, -0.015, 11.727]], "sites_fractional": [["O", 0.8909, 0.9495, 0.0644], ["Si", 0.3116, 0.4003, 0.4447], ["O", 0.4256, 0.3135, 0.4226], ["O", 0.2798, 0.8345, 0.5399], ["La", 0.3105, 0.9457, 0.1892], ["La", 0.9885, 0.2595, 0.8254], ["La", 0.6293, 0.3631, 0.3566], ["La", 0.0468, 0.8168, 0.004], ["La", 0.353, 0.6334, 0.581], ["La", 0.8146, 0.0083, 0.867], ["O", 0.8644, 0.1644, 0.9591], ["O", 0.4908, 0.6969, 0.4124], ["O", 0.1464, 0.089, 0.7429], ["O", 0.8405, 0.7019, 0.7144], ["O", 0.9807, 0.802, 0.3525], ["O", 0.9317, 0.4075, 0.9808], ["O", 0.3711, 0.5254, 0.4064], ["La", 0.6698, 0.2034, 0.072], ["O", 0.0144, 0.128, 0.571], ["O", 0.7442, 0.7918, 0.1503], ["O", 0.0182, 0.9578, 0.8594], ["N", 0.8564, 0.1962, 0.4167], ["O", 0.197, 0.3651, 0.1188], ["La", 0.4501, 0.0805, 0.8289], ["O", 0.0097, 0.6441, 0.8655], ["N", 0.8153, 0.2458, 0.1972], ["O", 0.8102, 0.5304, 0.8471], ["O", 0.0999, 0.1889, 0.9722], ["N", 0.784, 0.1424, 0.651], ["N", 0.2276, 0.3565, 0.3407], ["N", 0.5123, 0.6564, 0.6928], ["O", 0.5388, 0.334, 0.1675], ["Si", 0.4429, 0.5993, 0.3097], ["Si", 0.8906, 0.1999, 0.5636], ["Si", 0.8089, 0.692, 0.071], ["Si", 0.0965, 0.8489, 0.2963], ["O", 0.324, 0.218, 0.9342], ["N", 0.2537, 0.0635, 0.541], ["O", 0.8299, 0.4212, 0.3536], ["Si", 0.8819, 0.3006, 0.309], ["O", 0.9528, 0.6099, 0.4938], ["La", 0.9229, 0.5948, 0.3056], ["Si", 0.1572, 0.9761, 0.8301], ["O", 0.681, 0.967, 0.0384], ["N", 0.2011, 0.6864, 0.0466], ["O", 0.632, 0.1447, 0.8724], ["O", 0.4994, 0.8637, 0.1465], ["Si", 0.5402, 0.9459, 0.0439], ["La", 0.3428, 0.7578, 0.9187], ["O", 0.2356, 0.125, 0.1355], ["Si", 0.1384, 0.4044, 0.243], ["Si", 0.2227, 0.6421, 0.1846], ["La", 0.6336, 0.7671, 0.783], ["N", 0.2396, 0.9998, 0.9458], ["O", 0.4784, 0.0672, 0.0677], ["Si", 0.2827, 0.9506, 0.4564], ["Si", 0.1247, 0.0552, 0.606], ["O", 0.1992, 0.7534, 0.2725], ["La", 0.1108, 0.5047, 0.9833], ["N", 0.4676, 0.2309, 0.6992], ["N", 0.3673, 0.6116, 0.1931], ["Si", 0.6214, 0.6163, 0.4146], ["Si", 0.4746, 0.5748, 0.8083], ["O", 0.9397, 0.6922, 0.1149], ["N", 0.7509, 0.0098, 0.2514], ["N", 0.2197, 0.858, 0.7713], ["Si", 0.2277, 0.1364, 0.9947], ["La", 0.355, 0.2689, 0.2044], ["O", 0.0911, 0.9182, 0.1771], ["O", 0.9258, 0.3217, 0.6224], ["La", 0.593, 0.8805, 0.3496], ["O", 0.7183, 0.7146, 0.419], ["O", 0.6249, 0.1555, 0.3855], ["La", 0.5533, 0.5224, 0.0756], ["La", 0.456, 0.1379, 0.5212], ["Si", 0.7523, 0.0891, 0.3764], ["La", 0.8835, 0.7964, 0.5371], ["La", 0.055, 0.5001, 0.6153], ["La", 0.6459, 0.3004, 0.7547], ["N", 0.259, 0.4356, 0.5764], ["N", 0.5182, 0.649, 0.9233], ["N", 0.7601, 0.5604, 0.0747], ["Si", 0.7133, 0.0184, 0.6125], ["La", 0.3212, 0.3592, 0.7609], ["O", 0.0761, 0.9178, 0.6037], ["N", 0.7444, 0.9799, 0.4747], ["Si", 0.8771, 0.6514, 0.8337], ["N", 0.5834, 0.5595, 0.2831], ["N", 0.1153, 0.5455, 0.2255], ["O", 0.0168, 0.329, 0.2646], ["O", 0.7667, 0.9144, 0.6917], ["La", 0.9749, 0.1362, 0.1255], ["O", 0.5064, 0.4406, 0.8129], ["O", 0.5141, 0.8978, 0.916], ["O", 0.8146, 0.7408, 0.934], ["O", 0.5738, 0.0116, 0.6429], ["Si", 0.1747, 0.8212, 0.6418], ["O", 0.1134, 0.403, 0.8013], ["O", 0.1423, 0.6903, 0.6265], ["Si", 0.7752, 0.9294, 0.1397], ["Si", 0.8041, 0.4636, 0.9741], ["O", 0.1702, 0.9389, 0.3719], ["O", 0.6994, 0.3743, 0.9598], ["O", 0.6258, 0.511, 0.4984], ["O", 0.3289, 0.5732, 0.8069], ["N", 0.4028, 0.9653, 0.3733]]}, "run_times": ["r²SCAN and HSE06 on the channel's crystal in our DFT code (4 atoms): 11 s on 16 vCPUs (Intel Xeon).", "melt, quench and vibrations of the glass with PET-MAD, 6 runs (106 atoms): 1,313 to 2,566 s each on 4 vCPUs (AMD EPYC, Intel Xeon).", "r²SCAN relaxation of the glass in our DFT code, 6 runs (106 atoms): 269 to 445 s each on 16 vCPUs (AMD EPYC, Intel Xeon).", "levels of the glass in our DFT code, once with HSE06 and twice with dielectric-dependent PBE0, 6 runs (106 atoms): 243 to 500 s each on 16 vCPUs (AMD EPYC, Intel Xeon).", "melt and quench of the insulator on the channel with PET-MAD, 10 runs (287 atoms): 1,179 to 2,441 s each on 16 vCPUs (AMD EPYC).", "r²SCAN relaxation of the stack in our DFT code, 10 runs (377 atoms): 474 to 2,913 s each on 16 vCPUs (AMD EPYC, Intel Xeon)."]}